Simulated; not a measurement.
{"formula": "Na5Gd4Si4O16F", "space_group": "I-4", "property": "shifts of the vibrations at Γ with pressure", "method": {"name": "harmonic modes at Γ, from force constants by displacements in r²SCAN, in cells with 2% less and more volume, with the shape and atoms relaxed, in the same magnetic order", "program": "The DFT code, with our own scripts for the modes and their slopes", "known_error": "We haven't tested a magnet's slopes against measurement, but in 14 insulators without moments, half of 62 measured slopes, all under 10 cm⁻¹ per GPa, were met within 0.4."}, "notes": ["A Grüneisen parameter is −d ln ν/d ln V, and a slope is that times the frequency over the bulk modulus, both at zero pressure and 0 K.", "In our tests, two codes' Grüneisen parameters differed by up to 0.15 for lines above 170 cm⁻¹, and mostly by up to 0.4 for those from 90 to 150, and none under 90 was compared. For a line near 90 cm⁻¹ that pressure softens fast, they were −5.9 and −4.4.", "Polar modes are taken at their transverse frequencies.", "The remaining notes are on the crystal's structure and ground state.", "The gap in r²SCAN is typically 20 to 30% too narrow, by our tests.", "r²SCAN can choose the wrong magnetic order, or give one to a crystal that really has none."], "caution": "The crystal's structure or ground state is in some doubt; see the notes after the results.", "values": {"highest_mode_slope_cm-1_per_GPa": 6.5, "highest_mode_gruneisen_parameter": 0.74, "least_gruneisen_parameter_of_modes_from_50_cm-1": -0.3, "modes": [{"frequency_cm-1": 76, "symmetry": "B", "allowed_in": "Raman and infrared", "gruneisen_parameter": 3.6, "slope_cm-1_per_GPa": 2.5, "kinetic_energy_and_motion": "Na 60%, Gd 19%"}, {"frequency_cm-1": 81, "symmetry": "E", "allowed_in": "Raman and infrared", "gruneisen_parameter": 0.3, "slope_cm-1_per_GPa": 0.2, "kinetic_energy_and_motion": "Gd 65%, O 27%"}, {"frequency_cm-1": 97, "symmetry": "A", "allowed_in": "Raman", "gruneisen_parameter": 0.8, "slope_cm-1_per_GPa": 0.7, "kinetic_energy_and_motion": "Gd 54%, O 41%"}, {"frequency_cm-1": 100, "symmetry": "B", "allowed_in": "Raman and infrared", "gruneisen_parameter": 2.5, "slope_cm-1_per_GPa": 2.2, "kinetic_energy_and_motion": "Na 88%"}, {"frequency_cm-1": 106, "symmetry": "A", "allowed_in": "Raman", "gruneisen_parameter": 1.0, "slope_cm-1_per_GPa": 0.9, "kinetic_energy_and_motion": "Gd 81%"}, {"frequency_cm-1": 108, "symmetry": "B", "allowed_in": "Raman and infrared", "gruneisen_parameter": 2.9, "slope_cm-1_per_GPa": 2.8, "kinetic_energy_and_motion": "Gd 52%, Na 31%"}, {"frequency_cm-1": 114, "symmetry": "E", "allowed_in": "Raman and infrared", "gruneisen_parameter": 1.6, "slope_cm-1_per_GPa": 1.7, "kinetic_energy_and_motion": "Na 88%"}, {"frequency_cm-1": 117, "symmetry": "A", "allowed_in": "Raman", "gruneisen_parameter": 0.4, "slope_cm-1_per_GPa": 0.4, "kinetic_energy_and_motion": "O 51%, Gd 37%"}, {"frequency_cm-1": 125, "symmetry": "E", "allowed_in": "Raman and infrared", "gruneisen_parameter": 1.6, "slope_cm-1_per_GPa": 1.8, "kinetic_energy_and_motion": "Na 41%, Gd 40%"}, {"frequency_cm-1": 129, "symmetry": "B", "allowed_in": "Raman and infrared", "gruneisen_parameter": -0.3, "slope_cm-1_per_GPa": -0.4, "kinetic_energy_and_motion": "O 64%, F 25%; turns SiO₄ groups"}, {"frequency_cm-1": 147, "symmetry": "E", "allowed_in": "Raman and infrared", "gruneisen_parameter": 1.7, "slope_cm-1_per_GPa": 2.3, "kinetic_energy_and_motion": "Na 44%, O 27%, Gd 26%"}, {"frequency_cm-1": 148, "symmetry": "A", "allowed_in": "Raman", "gruneisen_parameter": 1.7, "slope_cm-1_per_GPa": 2.2, "kinetic_energy_and_motion": "Na 79%, O 16%"}, {"frequency_cm-1": 151, "symmetry": "B", "allowed_in": "Raman and infrared", "gruneisen_parameter": 2.7, "slope_cm-1_per_GPa": 3.7, "kinetic_energy_and_motion": "Na 46%, Gd 44%"}, {"frequency_cm-1": 155, "symmetry": "A", "allowed_in": "Raman", "gruneisen_parameter": 1.2, "slope_cm-1_per_GPa": 1.6, "kinetic_energy_and_motion": "Gd 63%, Na 21%"}, {"frequency_cm-1": 164, "symmetry": "E", "allowed_in": "Raman and infrared", "gruneisen_parameter": 2.1, "slope_cm-1_per_GPa": 3.2, "kinetic_energy_and_motion": "Na 54%, O 32%"}, {"frequency_cm-1": 169, "symmetry": "E", "allowed_in": "Raman and infrared", "gruneisen_parameter": 2.0, "slope_cm-1_per_GPa": 3.0, "kinetic_energy_and_motion": "Na 42%, O 32%, Gd 16%"}, {"frequency_cm-1": 170, "symmetry": "B", "allowed_in": "Raman and infrared", "gruneisen_parameter": 1.63, "slope_cm-1_per_GPa": 2.5, "kinetic_energy_and_motion": "O 44%, Na 37%"}, {"frequency_cm-1": 170, "symmetry": "A", "allowed_in": "Raman", "gruneisen_parameter": 2.52, "slope_cm-1_per_GPa": 3.9, "kinetic_energy_and_motion": "Na 68%, O 17%"}, {"frequency_cm-1": 176, "symmetry": "A", "allowed_in": "Raman", "gruneisen_parameter": 1.63, "slope_cm-1_per_GPa": 2.6, "kinetic_energy_and_motion": "O 68%, Gd 15%"}, {"frequency_cm-1": 188, "symmetry": "B", "allowed_in": "Raman and infrared", "gruneisen_parameter": 1.84, "slope_cm-1_per_GPa": 3.1, "kinetic_energy_and_motion": "O 67%, Gd 21%; stretches Gd–O"}, {"frequency_cm-1": 192, "symmetry": "E", "allowed_in": "Raman and infrared", "gruneisen_parameter": 2.47, "slope_cm-1_per_GPa": 4.3, "kinetic_energy_and_motion": "Na 60%, Gd 17%"}, {"frequency_cm-1": 204, "symmetry": "E", "allowed_in": "Raman and infrared", "gruneisen_parameter": 1.35, "slope_cm-1_per_GPa": 2.5, "kinetic_energy_and_motion": "O 41%, Gd 27%, Na 19%"}, {"frequency_cm-1": 212, "symmetry": "A", "allowed_in": "Raman", "gruneisen_parameter": 1.37, "slope_cm-1_per_GPa": 2.6, "kinetic_energy_and_motion": "Na 45%, O 37%, Si 15%"}, {"frequency_cm-1": 212, "symmetry": "B", "allowed_in": "Raman and infrared", "gruneisen_parameter": 2.19, "slope_cm-1_per_GPa": 4.2, "kinetic_energy_and_motion": "Na 71%, O 18%"}, {"frequency_cm-1": 217, "symmetry": "E", "allowed_in": "Raman and infrared", "gruneisen_parameter": 2.99, "slope_cm-1_per_GPa": 5.8, "kinetic_energy_and_motion": "O 55%, Na 24%, Si 15%"}, {"frequency_cm-1": 221, "symmetry": "B", "allowed_in": "Raman and infrared", "gruneisen_parameter": 2.03, "slope_cm-1_per_GPa": 4.0, "kinetic_energy_and_motion": "O 38%, Gd 35%, Na 23%"}, {"frequency_cm-1": 223, "symmetry": "A", "allowed_in": "Raman", "gruneisen_parameter": 2.76, "slope_cm-1_per_GPa": 5.5, "kinetic_energy_and_motion": "O 45%, Na 36%"}, {"frequency_cm-1": 226, "symmetry": "E", "allowed_in": "Raman and infrared", "gruneisen_parameter": 1.52, "slope_cm-1_per_GPa": 3.1, "kinetic_energy_and_motion": "O 58%, Gd 16%; shifts SiO₄ groups"}, {"frequency_cm-1": 227, "symmetry": "B", "allowed_in": "Raman and infrared", "gruneisen_parameter": 1.34, "slope_cm-1_per_GPa": 2.8, "kinetic_energy_and_motion": "O 45%, Gd 21%, Si 18%"}, {"frequency_cm-1": 237, "symmetry": "A", "allowed_in": "Raman", "gruneisen_parameter": 1.52, "slope_cm-1_per_GPa": 3.3, "kinetic_energy_and_motion": "O 75%, Si 18%"}, {"frequency_cm-1": 255, "symmetry": "A", "allowed_in": "Raman", "gruneisen_parameter": 1.45, "slope_cm-1_per_GPa": 3.3, "kinetic_energy_and_motion": "O 63%, Na 17%, Si 17%; shifts SiO₄ groups"}, {"frequency_cm-1": 256, "symmetry": "B", "allowed_in": "Raman and infrared", "gruneisen_parameter": 0.76, "slope_cm-1_per_GPa": 1.8, "kinetic_energy_and_motion": "F 52%, O 34%"}, {"frequency_cm-1": 267, "symmetry": "B", "allowed_in": "Raman and infrared", "gruneisen_parameter": 1.43, "slope_cm-1_per_GPa": 3.4, "kinetic_energy_and_motion": "O 84%; turns SiO₄ groups"}, {"frequency_cm-1": 271, "symmetry": "E", "allowed_in": "Raman and infrared", "gruneisen_parameter": 2.08, "slope_cm-1_per_GPa": 5.1, "kinetic_energy_and_motion": "O 74%; stretches Gd–O"}, {"frequency_cm-1": 295, "symmetry": "E", "allowed_in": "Raman and infrared", "gruneisen_parameter": 1.41, "slope_cm-1_per_GPa": 3.8, "kinetic_energy_and_motion": "O 88%; turns SiO₄ groups"}, {"frequency_cm-1": 301, "symmetry": "A", "allowed_in": "Raman", "gruneisen_parameter": 2.16, "slope_cm-1_per_GPa": 5.8, "kinetic_energy_and_motion": "O 79%; turns SiO₄ groups"}, {"frequency_cm-1": 308, "symmetry": "E", "allowed_in": "Raman and infrared", "gruneisen_parameter": 1.6, "slope_cm-1_per_GPa": 4.4, "kinetic_energy_and_motion": "F 65%, O 26%"}, {"frequency_cm-1": 313, "symmetry": "B", "allowed_in": "Raman and infrared", "gruneisen_parameter": 1.55, "slope_cm-1_per_GPa": 4.4, "kinetic_energy_and_motion": "O 68%, Si 29%; shifts SiO₄ groups"}, {"frequency_cm-1": 374, "symmetry": "B", "allowed_in": "Raman and infrared", "gruneisen_parameter": 0.83, "slope_cm-1_per_GPa": 2.8, "kinetic_energy_and_motion": "O 95%; bends SiO₄ groups"}, {"frequency_cm-1": 380, "symmetry": "A", "allowed_in": "Raman", "gruneisen_parameter": 0.95, "slope_cm-1_per_GPa": 3.3, "kinetic_energy_and_motion": "O 97%; bends SiO₄ groups"}, {"frequency_cm-1": 386, "symmetry": "E", "allowed_in": "Raman and infrared", "gruneisen_parameter": 0.76, "slope_cm-1_per_GPa": 2.7, "kinetic_energy_and_motion": "O 95%; bends SiO₄ groups"}, {"frequency_cm-1": 405, "symmetry": "B", "allowed_in": "Raman and infrared", "gruneisen_parameter": 0.68, "slope_cm-1_per_GPa": 2.5, "kinetic_energy_and_motion": "O 93%; bends SiO₄ groups"}, {"frequency_cm-1": 408, "symmetry": "A", "allowed_in": "Raman", "gruneisen_parameter": 0.55, "slope_cm-1_per_GPa": 2.0, "kinetic_energy_and_motion": "O 98%; bends SiO₄ groups"}, {"frequency_cm-1": 434, "symmetry": "E", "allowed_in": "Raman and infrared", "gruneisen_parameter": 0.51, "slope_cm-1_per_GPa": 2.0, "kinetic_energy_and_motion": "O 87%; bends SiO₄ groups"}, {"frequency_cm-1": 491, "symmetry": "B", "allowed_in": "Raman and infrared", "gruneisen_parameter": 0.49, "slope_cm-1_per_GPa": 2.2, "kinetic_energy_and_motion": "O 68%, Si 31%; bends SiO₄ groups"}, {"frequency_cm-1": 496, "symmetry": "A", "allowed_in": "Raman", "gruneisen_parameter": 0.51, "slope_cm-1_per_GPa": 2.3, "kinetic_energy_and_motion": "O 72%, Si 27%; bends SiO₄ groups"}, {"frequency_cm-1": 501, "symmetry": "E", "allowed_in": "Raman and infrared", "gruneisen_parameter": 0.33, "slope_cm-1_per_GPa": 1.5, "kinetic_energy_and_motion": "O 70%, Si 29%; bends SiO₄ groups"}, {"frequency_cm-1": 513, "symmetry": "A", "allowed_in": "Raman", "gruneisen_parameter": 0.3, "slope_cm-1_per_GPa": 1.4, "kinetic_energy_and_motion": "O 74%, Si 25%; bends SiO₄ groups"}, {"frequency_cm-1": 515, "symmetry": "B", "allowed_in": "Raman and infrared", "gruneisen_parameter": 0.4, "slope_cm-1_per_GPa": 1.9, "kinetic_energy_and_motion": "O 68%, Si 31%; bends SiO₄ groups"}, {"frequency_cm-1": 530, "symmetry": "E", "allowed_in": "Raman and infrared", "gruneisen_parameter": 0.41, "slope_cm-1_per_GPa": 2.0, "kinetic_energy_and_motion": "O 74%, Si 25%; bends SiO₄ groups"}, {"frequency_cm-1": 538, "symmetry": "A", "allowed_in": "Raman", "gruneisen_parameter": 0.37, "slope_cm-1_per_GPa": 1.8, "kinetic_energy_and_motion": "O 75%, Si 24%; bends SiO₄ groups"}, {"frequency_cm-1": 560, "symmetry": "E", "allowed_in": "Raman and infrared", "gruneisen_parameter": 0.55, "slope_cm-1_per_GPa": 2.8, "kinetic_energy_and_motion": "O 86%; bends SiO₄ groups"}, {"frequency_cm-1": 560, "symmetry": "B", "allowed_in": "Raman and infrared", "gruneisen_parameter": 0.49, "slope_cm-1_per_GPa": 2.5, "kinetic_energy_and_motion": "O 89%; bends SiO₄ groups"}, {"frequency_cm-1": 847, "symmetry": "A", "allowed_in": "Raman", "gruneisen_parameter": 0.4, "slope_cm-1_per_GPa": 3.1, "kinetic_energy_and_motion": "O 88%; stretches Si–O"}, {"frequency_cm-1": 851, "symmetry": "B", "allowed_in": "Raman and infrared", "gruneisen_parameter": 0.46, "slope_cm-1_per_GPa": 3.5, "kinetic_energy_and_motion": "O 91%; stretches Si–O"}, {"frequency_cm-1": 857, "symmetry": "E", "allowed_in": "Raman and infrared", "gruneisen_parameter": 0.51, "slope_cm-1_per_GPa": 4.0, "kinetic_energy_and_motion": "O 91%; stretches Si–O"}, {"frequency_cm-1": 894, "symmetry": "E", "allowed_in": "Raman and infrared", "gruneisen_parameter": 0.64, "slope_cm-1_per_GPa": 5.2, "kinetic_energy_and_motion": "O 64%, Si 35%; stretches Si–O antisymmetrically"}, {"frequency_cm-1": 900, "symmetry": "A", "allowed_in": "Raman", "gruneisen_parameter": 0.67, "slope_cm-1_per_GPa": 5.5, "kinetic_energy_and_motion": "O 67%, Si 33%; stretches Si–O antisymmetrically"}, {"frequency_cm-1": 902, "symmetry": "B", "allowed_in": "Raman and infrared", "gruneisen_parameter": 0.62, "slope_cm-1_per_GPa": 5.0, "kinetic_energy_and_motion": "O 58%, Si 41%; stretches Si–O antisymmetrically"}, {"frequency_cm-1": 919, "symmetry": "A", "allowed_in": "Raman", "gruneisen_parameter": 0.84, "slope_cm-1_per_GPa": 7.0, "kinetic_energy_and_motion": "O 57%, Si 43%; stretches Si–O antisymmetrically"}, {"frequency_cm-1": 924, "symmetry": "E", "allowed_in": "Raman and infrared", "gruneisen_parameter": 0.79, "slope_cm-1_per_GPa": 6.6, "kinetic_energy_and_motion": "O 57%, Si 43%; stretches Si–O antisymmetrically"}, {"frequency_cm-1": 924, "symmetry": "B", "allowed_in": "Raman and infrared", "gruneisen_parameter": 0.84, "slope_cm-1_per_GPa": 7.0, "kinetic_energy_and_motion": "O 57%, Si 42%; stretches Si–O antisymmetrically"}, {"frequency_cm-1": 956, "symmetry": "E", "allowed_in": "Raman and infrared", "gruneisen_parameter": 0.75, "slope_cm-1_per_GPa": 6.4, "kinetic_energy_and_motion": "O 59%, Si 41%; stretches Si–O antisymmetrically"}, {"frequency_cm-1": 965, "symmetry": "B", "allowed_in": "Raman and infrared", "gruneisen_parameter": 0.79, "slope_cm-1_per_GPa": 6.8, "kinetic_energy_and_motion": "O 61%, Si 38%; stretches Si–O antisymmetrically"}, {"frequency_cm-1": 967, "symmetry": "A", "allowed_in": "Raman", "gruneisen_parameter": 0.74, "slope_cm-1_per_GPa": 6.5, "kinetic_energy_and_motion": "O 58%, Si 42%; stretches Si–O antisymmetrically"}], "bulk_modulus_GPa": 111, "percent_change_of_axes_for_1_percent_of_volume": {"a": 0.36, "c": 0.29}}, "structure": {"cell": {"a": 11.689, "c": 5.439}, "sites": [["Na", "2a", 0, 0, 0], ["Na", "8g", 0.0889, 0.3943, 0.4875], ["Gd", "8g", 0.1159, 0.8169, 0.4768], ["Si", "8g", 0.1031, 0.2474, 0.9893], ["O", "8g", 0.0345, 0.2101, 0.7413], ["O", "8g", 0.0482, 0.1851, 0.2287], ["O", "8g", 0.1079, 0.386, 0.0217], ["O", "8g", 0.2032, 0.7658, 0.062], ["F", "2b", 0, 0, 0.5]], "relaxed_in": "r²SCAN", "starting_structure": "a calculated one from the Materials Project"}, "ground_state": {"method": "r²SCAN", "program": "dft", "energy_above_hull_meV_per_atom": 0, "magnetic_order": "antiferromagnetic", "kind_of_order_is_decided_in_this_method": false}, "notes_on_the_results": {"notes": ["A separate calculation of its harmonic spectrum, by frozen waves, found no imaginary mode at its own wavevectors.", "The remaining notes are on the crystal's structure and ground state.", "The magnetic order is undecided, since the lowest states are too close to rank with confidence."]}, "run_times": {"this_property": ["r²SCAN relaxation in a fixed cell, 5 runs (30 atoms, 160 k-points, spin-polarised): from 1.9 min (2 steps) to 4.3 min (5 steps) on 16 vCPUs (AMD EPYC), summing to 15 min.", "r²SCAN finite-difference Γ-point phonons with their ground state, 3 runs (30 atoms, 24 k-points, spin-polarised): 29 to 33 min each on 16 vCPUs (Intel Xeon), summing to 95 min.", "Together these used 29 vCPU-hours."]}}